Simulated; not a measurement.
{"formula": "Rb2Te", "space_group": "Fm-3m", "property": "refractive index and optical absorption", "method": {"name": "r²SCAN+rVV10 by independent particles, moved to HSE06's gap, without excitons, local fields, phonons or spin–orbit coupling", "program": "dft", "known_error": "In our tests on 54 crystals with direct gaps over 1.2 eV, it missed the refractive index measured below the gap by 3% on average, while Abbe numbers were about a quarter too high, and absorption near the edge was often only half the measured."}, "notes": ["The onsets share the error of HSE06's gap. In our tests on 150 semiconductors to which it gave 1 to 4 eV, HSE06 missed the measured gap by 0.3 eV on average, and was up to about 1 eV too narrow in ionic ones.", "The remaining notes are on the crystal's structure and ground state.", "A real form can lie above another if it is made at high pressure or temperature. DFT can also misrank two forms, as r²SCAN puts rutile above anatase, and hcp Co above bcc.", "The gap in r²SCAN+rVV10 is typically 20 to 30% too narrow, by our tests.", "With spin–orbit coupling a gap in r²SCAN+rVV10 is usually too narrow, so it needn't be nearer the real one than the gap without."], "caution": "Some of these results are doubtful; see the notes after them.", "values": {"refractive_index_at_long_wavelengths": 1.87, "electronic_permittivity": 3.48, "refractive_index_at_589_nm": 1.99, "abbe_number": 8.4, "onset_of_direct_absorption_at_1_per_μm_eV": 2.94, "onset_above_band_gap_eV": 0.23, "onset_of_direct_absorption_at_10_per_μm_eV": 3.53, "direct_absorption_at_589_nm_per_μm": 0, "efficiency_of_an_ideal_solar_cell_0.5_μm_thick_by_direct_absorption_percent": 4.8}, "structure": {"cell": {"a": 8.476}, "sites": [["Rb", "8c", 0.25, 0.25, 0.25], ["Te", "4a", 0, 0, 0]], "relaxed_in": "r²SCAN+rVV10", "starting_structure": "a calculated one from the Materials Project"}, "ground_state": {"method": "r²SCAN+rVV10", "program": "dft", "energy_above_hull_meV_per_atom": 8, "magnetic_order": "none"}, "notes_on_the_results": {"notes": ["Every transition is moved up by 0.50 eV, which makes the least direct gap 2.94 eV, as in HSE06. The band gap in HSE06 is 2.71 eV, and without phonons nothing is absorbed between the two.", "The transition across r²SCAN+rVV10's least direct gap, at Γ, is allowed: its Kane energy 2|p|²/m is 4.83 eV, as a mean over polarisations. That is summed over the 3 transitions within about 0.03 eV of the lowest.", "Up to 10 eV, the mean ε₂, smoothed, has peaks of 5.4 at 4.3 eV, 7.4 at 5.3 eV, 4.2 at 7.9 eV and 0.86 at 9.2 eV.", "Sunlight (AM1.5G) offers 3.9 mA/cm² above the band gap of 2.71 eV, of which a film 500 nm thick on a mirror, with no reflection at its front, absorbs 2.2 by direct transitions. With only the radiative loss of a perfect absorber with that gap, a film's efficiency would be 4.8%.", "Spin–orbit coupling, which is left out, narrows the least direct gap by 0.22 eV, and may move the onsets by as much. The Abbe number would be lower, with the edge so near to blue light.", "The remaining notes are on the crystal's structure and ground state.", "The crystal lies 8 meV per atom above another structure of this formula, one from the Materials Project in space group Pnma."]}, "run_times": {"this_property": ["HSE06 single point (3 atoms, 4×4×4 k-mesh): 5 s on 16 vCPUs (AMD EPYC).", "r²SCAN+rVV10 single point with independent-particle optics, 2 runs (3 atoms, 5×5×5 k-mesh): 8 s (1 k-point for the optics, 9 empty bands) and 14 s (26 empty bands) on 4 vCPUs (AMD EPYC).", "Together these used 2.8 vCPU-minutes."]}}